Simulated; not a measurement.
{"formula": "IrInSn", "space_group": "F-43m", "property": "plasma frequency and Fermi velocity", "method": {"name": "r²SCAN", "program": "The DFT code and BoltzTraP2 26.3.1", "known_error": "In our tests on 28 metals, its plasma frequencies missed the measured ones by 13% in the median and were mostly too high, most of all in the magnets Fe and FeSn, at 1.7 and 2.6 times the measured."}, "notes": ["BoltzTraP2 interpolated the bands from 120 irreducible k-points. The sums over the Fermi surface are at 300 K, without spin–orbit coupling. The plasma frequency is Drude's, unscreened. All electrons are taken to have one mean free path λ, which isn't calculated. Correlations that make electrons heavier are left out."], "values": {"plasma_frequency_eV": 7.07, "rms_fermi_velocity_1e5_m_per_s": 9.06, "resistivity_times_mean_free_path_1e-16_ohm_m2": 9.22}, "structure": {"cell": {"a": 6.346}, "sites": [["Ir", "4a", 0, 0, 0], ["In", "4c", 0.25, 0.25, 0.25], ["Sn", "4d", 0.75, 0.75, 0.75]], "relaxed_in": "r²SCAN", "starting_structure": "a calculated one from the Alexandria database"}, "ground_state": {"method": "r²SCAN", "program": "dft", "energy_above_hull_meV_per_atom": 32, "magnetic_order": "none"}, "notes_on_the_results": {"notes": ["On their own k-mesh, these sums have 0.50 states per eV and atom at the Fermi level."]}, "run_times": {"this_property": ["r²SCAN single point with band energies, 3 runs (3 atoms, 9×9×9 k-mesh): from 10 s (bands at 56 k-points) to 14 s (bands at 320 k-points) on 4 vCPUs, summing to 34 s.", "BoltzTraP2, band interpolation and Boltzmann transport, 2 runs (3 atoms, 3 bands): 9 s (56 irreducible k-points) and 10 s (120 irreducible k-points) on 4 vCPUs (AMD EPYC).", "Together these used 3.5 vCPU-minutes."]}}